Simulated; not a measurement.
{"formula": "CsPbBiCl6", "space_group": "P312", "property": "effective masses", "method": {"name": "r²SCAN+rVV10 without spin–orbit coupling or phonons, as the bare bands' conductivity masses, averaged over each edge's carriers at 300 K", "program": "The DFT code and BoltzTraP2 26.3.1"}, "notes": ["A carrier's mass is the harmonic mean over directions.", "The distance to the next band is the least at one k-point, among the states within 0.1 eV of the edge.", "Spin–orbit coupling on its heavy atoms can change the masses markedly.", "Values are capped at 50 mₑ. A heavier mass is only rough, and the interpolation's noise can make it far too light.", "Coordinates of k are in the reciprocal axes of the conventional cell.", "The remaining notes are on the crystal's structure and ground state.", "Without spin–orbit coupling, the gap in r²SCAN+rVV10 of a compound of Pb, Bi or Po can be far wider than the real one, as it is in PbTe and Bi₂Te₃.", "With spin–orbit coupling a gap in r²SCAN+rVV10 is usually too narrow, so it needn't be nearer the real one than the gap without."], "caution": "Some of these results are doubtful; see the notes after them.", "structure": {"cell": {"a": 7.367, "c": 7.149}, "sites": [["Cs", "1a", 0, 0, 0], ["Pb", "1d", "1/3", "2/3", 0.5], ["Bi", "1f", "2/3", "1/3", 0.5], ["Cl", "6l", 0.3898, 0.0172, 0.7251]], "relaxed_in": "r²SCAN+rVV10", "starting_structure": "a calculated one from the Alexandria database"}, "values": {"electron_mass_mₑ": 0.94, "electron_masses_by_direction_mₑ": {"in the ab plane": 0.76, "along c": 1.8}, "electron_density_of_states_mass_mₑ": 0.92, "effective_density_of_conduction_states_at_300_K_per_cm3": 2.2e+19, "conduction_bottom_at": "A", "distance_to_the_next_conduction_band_eV": 0.57, "hole_mass_mₑ": 19, "hole_masses_by_direction_mₑ": {"in the ab plane": "over 50", "along c": 8.2}, "hole_density_of_states_mass_mₑ": 18, "effective_density_of_valence_states_at_300_K_per_cm3": 1.9e+21, "valence_top_at": "near k = (0.22, 0.06, 0.47)", "distance_to_the_next_valence_band_eV": 0.14}, "ground_state": {"method": "r²SCAN+rVV10", "program": "dft", "energy_above_hull_meV_per_atom": 67, "magnetic_order": "none"}, "notes_on_the_results": {"notes": ["Holes, whose edge lies at a point near k = (0.22, 0.06, 0.47): 52 mₑ in the ab plane and 8.19 along c, with a harmonic mean of 18.7. Their density-of-states mass, with all bands and valleys, is 17.6 mₑ. At the edge's own wavevector, the next band lies 0.27 eV lower. Among the states within 0.1 eV of the edge, that vertical distance falls to about 0.14 eV."], "on_the_method": {"known_error": "We have no test on bands as narrow as its holes', whose masses depend strongly on the functional, and whose real carriers often hop as small polarons."}}, "run_times": {"this_property": ["r²SCAN+rVV10 single point with band energies, 3 runs (9 atoms, 36 k-points): from 10 s (bands at 1 k-point) to 24 s (bands at 34 k-points) on 4 vCPUs (Intel Xeon), summing to 58 s.", "r²SCAN+rVV10 single point with band energies, 3 runs (9 atoms, 36 k-points): from 6 s (bands at 96 k-points) to 24 s (bands at 320 k-points) on 16 vCPUs, summing to 50 s.", "BoltzTraP2, band interpolation and Boltzmann transport (9 atoms, 3 bands, 131 irreducible k-points): 3 s on 4 vCPUs (Intel Xeon).", "Together these used 17 vCPU-minutes."]}}